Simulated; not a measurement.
{"film": "amorphous In–Ga–Zn oxide (In:Ga:Zn = 1:2:1)", "defect": "an added water molecule", "series": "Water molecules in amorphous In–Ga–Zn oxide (In:Ga:Zn = 1:2:1), from site to site", "method": "Plane-wave PAW DFT in our DFT code, at the one k-point (¼, ¼, ¼) and at the film's own fixed lattice. r²SCAN found the structures, with the middle of a smooth cutoff at 330 eV in the searches and then at 540 eV. HSE06, DD-PBE0 and HISS are single points at those structures, at 510 eV. DD-PBE0 has 1/ε∞ = 0.287 of exact exchange, by the film's calculated ε∞, and HISS is a double range-separated hybrid. An even number of electrons was relaxed without spin, and then tested for a lower magnetic state in r²SCAN, but not in the hybrids. \"HSE06, relaxed\" is no single point, but has each structure converged again in HSE06. At each charge DFT relaxed starting structures about the site. Where a first round of those gave a form of the wanted sort, with an even number of electrons, a learned potential proposed more. The lowest form of that sort was taken, which needn't be the lowest in the cell. Where hops were searched, it then settled, step by step, into any lower minimum that it reaches with its charge kept, either over less than 0.2 eV or, if that minimum is no hop away, by a way no higher than its lowest hop. The film wasn't annealed about it. Only the neutral molecule was searched, whole or split into two hydroxyls. For those, each H in turn was also tried on every O within 6 Å of the chosen one, so they needn't be neighbours. The first starts lay within about 3.5 Å of the chosen O, and were followed wherever they relaxed to. No dispersion correction was added, which would lower a molecule's energy in the film. Its turning and rattling are treated as harmonic vibrations, which is crude in a wide void. A formation energy counts from the free molecule at rest. The edges are from a 2×2×2 mesh through Γ. Electrons that spread over more than a quarter of the atoms are the band's, and give no value. Atoms' charges and spins, lengths and harmonic wavenumbers are r²SCAN's, the last with all but the defect's own atoms held. A free energy adds the ideal gases, those atoms' modes and an O₂'s spin states, less the chosen O's three modes for each O of the film that those atoms include or replace, and no other change in the film's vibrations or edges. To see whether the glass itself had relaxed, each of r²SCAN's forms was undone and relaxed, which can miss a gain. A form one hop away wasn't, and may include one. It's the end of a hop that was recorded, and others may end lower. In, Ga and Zn count as bonded to O, F or N within 2.65, 2.35 and 2.5 Å, and to Cl within 0.35 more. Two anions are bonded within 2.1 Å, or 2.3 with Cl. A metal's count of O leaves out an added O₂. Its bond to O is broken or made if it passes that length by 0.15 Å on both sides. Coordinates are in Å from the middle of the defect's anions, or from the O that has most of a lone hole, as are a form's distances to the chosen site and to other forms. The film's change leaves out any atom that is added or taken out, with its bonds.", "film's_making": "The film is modelled by 8 cubic, periodic and stoichiometric cells of 171 atoms, with no surface and no hydrogen of their own. A learned potential cooled each from a melt, at 10 K/ps from 1,900 to 700 K, at no pressure. r²SCAN relaxed the cells to zero pressure, though a cube keeps a shear stress of about 1 GPa, and aged them: it put a vacancy (neutral, and +2) or a proton at each O, or a hydride beside each metal atom, relaxed, undid that and relaxed again, and kept any form that was over 0.04 eV lower with no O–O or metal–metal bond. A wider search can still find lower ones. A sputtered or ALD film isn't made so, and its structure may differ.", "known_errors": "At 30 sites of ten such defects in three compositions, r²SCAN's search was repeated with up to twice the starts and other random shakes. Of their 55 forms, 51 kept their energy within 0.05 eV. The other four differed by 0.3 to 0.5 eV (20 to 35% of r²SCAN's mean gap), two each way, so a search can miss a lower form. In cells four times as large, relaxed again in r²SCAN at the lower cutoff and with no new search, 55 formation energies moved by 0.13 eV, and 39 levels by 0.12 (root mean squares; both about 9% of that gap). Those of charged added O, of two holes and of two trapped electrons moved by up to 0.5. At the same structures, 16 r²SCAN levels differed in VASP by 0.04 eV, and 47 formation energies by 0.08 (root mean squares; 3 and 6% of that gap).", "lab_check": "No energy or level of this defect in an amorphous film was compared with a measurement, so those and their trends with composition are unchecked. In crystals, the enthalpies of making Zn(OH)₂, GaOOH and In(OH)₃ from their metals' oxides and water vapour were compared with measured ones, at 298 K and with r²SCAN's harmonic modes. HSE06's were 20% off (0.14 eV for each H₂O; a root mean square), within our bar of 0.2 eV, DD-PBE0's 19%, HISS's 18% and r²SCAN's 6%. HSE06's changes between metals were off by 97% of the measured changes (0.2 eV), which misses our bar of 50%, mostly as it binds GaOOH's water too weakly. The other hybrids' were about as far off, and r²SCAN's by 25%.", "cell": {"atoms": "In18 Ga36 Zn18 O99", "side_Å": 12.81, "film's_density_g/cm³": 5.66}, "site": "cell 7, site 85, an O that was chosen beside its cell's widest void", "cell's_gap_eV": {"r²SCAN": 1.63, "HSE06": 2.77, "DD-PBE0": 3.84, "HISS": 3.74, "HSE06, relaxed": 2.82}, "charges": [{"charge": "0", "starting_structures": "174", "it_is": "two hydroxyls", "its_anions": [{"atom": "O", "its_metals_(and_how_many_O_each_has)": "Ga at 1.92 Å (5 O), Ga at 2.03 Å (5 O)", "Bader_charge_e": -1.33}, {"atom": "O", "its_metals_(and_how_many_O_each_has)": "Ga at 1.92 Å (5 O), Ga at 2.03 Å (6 O)", "Bader_charge_e": -1.26}], "hydrogen": [{"nearest_O_Å": 0.972, "next_O_Å": 2.06, "between_those_O_Å": 2.97, "nearest_O's_metals": "Ga at 1.92 Å (5 O), Ga at 2.03 Å (6 O)", "other_H_Å": 5.184, "Bader_charge_e": 0.59}, {"nearest_O_Å": 1.005, "next_O_Å": 1.65, "between_those_O_Å": 2.64, "nearest_O's_metals": "Ga at 1.92 Å (5 O), Ga at 2.03 Å (5 O)", "other_H_Å": 5.184, "Bader_charge_e": 0.63}], "from_the_chosen_site_Å": 3.46, "film's_change": {"furthest_move": "In by 1.66 Å", "move_over_0.5_Å": "1 In, 2 Zn, 5 O and 3 Ga", "bonds_broken": "3 In–O, 4 Ga–O and 2 Zn–O", "bonds_made": "2 In–O, 2 Ga–O and 2 Zn–O"}, "its_own_atoms'_wavenumbers_cm⁻¹": [3606, 2913, 1170, 1127, 1082, 730, 521, 482, 437, 357, 306, 258], "formation_energy_eV": {"r²SCAN": -1.37, "HSE06": -0.9, "DD-PBE0": -0.9, "HISS": -0.79, "HSE06, relaxed": -0.91}, "to_add_for_a_free_energy_eV": {"against": "0.01 bar of H₂O"}, "lowest_form_of_the_other_sort": {"it_is": "a whole molecule", "its_anions": [{"atom": "O", "its_metals_(and_how_many_O_each_has)": "Ga at 1.95 Å (5 O)", "Bader_charge_e": -1.29}], "hydrogen": [{"nearest_O_Å": 0.978, "next_O_Å": 1.91, "between_those_O_Å": 2.85, "nearest_O's_metals": "Ga at 1.95 Å (5 O)", "other_H_Å": 1.707, "Bader_charge_e": 0.63}, {"nearest_O_Å": 1.057, "next_O_Å": 1.41, "between_those_O_Å": 2.46, "nearest_O's_metals": "Ga at 1.95 Å (5 O)", "other_H_Å": 1.707, "Bader_charge_e": 0.64}], "from_the_chosen_site_Å": 2.82, "film's_change": {"furthest_move": "O by 0.27 Å"}, "its_own_atoms'_wavenumbers_cm⁻¹": [3469, 2040, 1617, 1180, 982, 718, 499, 306, 199], "formation_energy_eV": {"r²SCAN": -0.76, "HSE06": -0.45, "DD-PBE0": -0.49, "HISS": -0.59, "HSE06, relaxed": -0.45}, "to_add_for_a_free_energy_eV": {"against": "0.01 bar of H₂O", "100 °C": 0.84}}}], "two_hydroxyls_over_the_whole_molecule_eV": {"r²SCAN": -0.6, "HSE06": -0.45, "DD-PBE0": -0.4, "HISS": -0.21, "HSE06, relaxed": -0.46}, "notes": ["At charge 0, the film doesn't go back once the defect is undone, but in r²SCAN stays 0.25 eV over where it began."], "note_on_the_runs": "A run of rough relaxations has up to four, with the time of all and the steps of the longest.", "run_times": ["rough r²SCAN relaxations of a search, in our DFT code, 47 runs (171 to 174 atoms): 71 to 2,670 s each on 4 vCPUs (AMD EPYC, Intel Xeon).", "relaxations with a learned potential, and not DFT (174 atoms): 9 s on one shared H100.", "r²SCAN relaxation and single point, in our DFT code, 3 runs (171 to 174 atoms): 173 to 1,295 s each on 8 vCPUs (AMD EPYC, Intel Xeon).", "single points in HSE06, DD-PBE0, HISS, with the search for lower states, in our DFT code, 2 runs (174 atoms): 51 to 62 s each on one H100.", "HSE06 relaxation and single point, in our DFT code, 2 runs (174 atoms): 25 to 36 s each on one H100.", "r²SCAN force constants by finite differences, in our DFT code, 3 runs (171 to 174 atoms): 356 to 794 s each on 8 vCPUs (AMD EPYC, Intel Xeon).", "the molecule H₂O in each method, with its modes, in our DFT code (3 atoms): 421 s on 8 vCPUs (Intel Xeon).", "rough r²SCAN relaxations of a search, in our DFT code (171 atoms): 40 s on 8 vCPUs (AMD EPYC).", "r²SCAN relaxation and single point, in our DFT code (171 atoms): 12 s on one H200.", "single points in HSE06, DD-PBE0, HISS, with the search for lower states, in our DFT code (171 atoms): 53 s on one H200.", "HSE06 relaxation and single point, in our DFT code (171 atoms): 22 s on one H200.", "single points in r²SCAN, HSE06, DD-PBE0, HISS, with the search for lower states, in our DFT code (171 atoms): 122 s on one H200.", "single points in HSE06, with the search for lower states, in our DFT code (171 atoms): 40 s on one H200."]}